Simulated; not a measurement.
{"formula": "NbVO4", "space_group": "I4_1md", "property": "core-level binding energy in X-ray photoemission", "of": {"line": "O 1s"}, "method": {"name": "HSE06 without the valence electrons' spin–orbit coupling, with a core electron taken out of one atom in a supercell of 48 atoms, and the valence electrons relaxed (ΔSCF)", "program": "dft", "known_error": "In our tests without moments, this calculation in HSE06 missed 25 measured lines of B to Ti by 0.45 eV on average, mostly on the low side."}, "notes": ["The spins were started in the crystal's ferromagnetic order, but without its U.", "Counted from the valence band's top, an energy tells as much of that top as of the atom's charge, and a spectrum that is counted from the Fermi level would lie higher.", "The sites of O are numbered as the structure lists them, and a value without a site is the mean over its atoms.", "The energies are the calculation's own, with no measured line to set their scale. In the supercell, the DFT code's search for a lower state of the electrons was off. Satellites, vibrations and surfaces are left out.", "The remaining notes are on the crystal's structure and ground state.", "In our tests on oxides, the gap in r²SCAN with a U missed measured ones by 0.5 eV on average, and was about as often too wide as too narrow.", "r²SCAN+U can choose the wrong magnetic order, or give one to a crystal that really has none."], "caution": "The crystal's structure or ground state is in some doubt; see the notes after the results.", "values": {"binding_energy_from_the_valence_band_top_eV": 527.92, "binding_energy_from_the_valence_band_top_by_site_eV": {"O1": 527.95, "O2": 527.89}, "counted_from": "the valence band's top"}, "structure": {"cell": {"a": 6.623, "c": 6.068}, "sites": [["Nb", "4a", 0, 0, 0], ["V", "4a", 0, 0, 0.4876], ["O", "8b", 0, 0.2984, 0.4788], ["O", "8b", 0, 0.302, 0.99]], "relaxed_in": "r²SCAN+U (U = 1 eV on V)", "starting_structure": "a guess, made by putting other elements into another crystal's structure, and relaxing or resizing it with learned potentials"}, "ground_state": {"method": "r²SCAN+U", "program": "dft", "energy_above_hull_meV_per_atom": 5, "magnetic_order": "ferromagnetic"}, "notes_on_the_results": {"notes": ["The same calculation in plain r²SCAN gives a mean of 529.82 eV. Part of that difference is the core's own, and alike in all of the element's crystals.", "The hole leaves the supercell charged. The DFT code adds 0.33 eV for its periodic images, with the electrons' permittivity of 7.5 to 7.9 that it gives in PBEsol+U.", "The remaining notes are on the crystal's structure and ground state.", "The crystal lies 5 meV per atom above another structure of this formula, one from OQMD in space group C2/m."]}, "run_times": {"this_property": ["HSE06 single point (12 atoms, 4×4×4 k-mesh, spin-polarised): 71 s on 16 vCPUs (AMD EPYC).", "PBEsol+U DFPT permittivity and Born charges with their ground state (12 atoms, 256 k-points, 256-point k-mesh for the field's response in a reduced basis, spin-polarised): 1.7 min on 16 vCPUs (AMD EPYC).", "pydefect, image-charge correction: 2 s on 4 vCPUs (Intel Xeon).", "HSE06 ΔSCF core-level binding energy from a ground state and a core-hole run, 2 runs (48 atoms, 16 k-points, spin-polarised): 55 to 59 min each on 16 vCPUs (AMD EPYC).", "r²SCAN+U single point (12 atoms, 4×4×4 k-mesh, spin-polarised): 7 s on 4 vCPUs (AMD EPYC).", "r²SCAN single point (12 atoms, 4×4×4 k-mesh, spin-polarised): 10 s on 4 vCPUs (AMD EPYC).", "r²SCAN ΔSCF core-level binding energy from a ground state and a core-hole run, 2 runs (48 atoms, 16 k-points, spin-polarised): 68 s to 1.8 min each on 16 vCPUs (AMD EPYC).", "Together these used 32 vCPU-hours."]}}